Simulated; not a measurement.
{"what": "the O 1s XPS line, atom by atom", "series": ["the O 1s line in this stack, by the atom's bonds and depth, with typical atoms of the commonest and the most unlike bondings", "the O 1s line of O in each bonding at an interface, from that of the amorphous HfO₂ there, by the stack"], "stack": "HfO₂ on Si(001)", "model": "The clean cell has 237 atoms and is 10.9 × 10.9 Å in the plane. It repeats 17 Å of Si and 14 Å of amorphous HfO₂, with no vacuum. The cell is a periodic stack of 17 Å of Si(001), at its own r²SCAN lattice in the plane, and 14 Å of amorphous HfO₂, of about 10.0 g/cm³. The channel's two faces have 24 Si–O and 4 Si–H bonds, and 2 Si–Si between their own atoms. The film has just enough oxygen to close every shell. The learned potentials NEP89 and PET-MAD melted the film and cooled it over about 160 ps, with restraints that kept the faces' chosen bonds, the layers and a small dipole, and kept it from crystallising. It was chosen from several such quenches for a clean gap and a weak field in the channel, in r²SCAN. r²SCAN made and undid 24 defects in it, to let it settle, and relaxed its atoms and its period. A real interface has many local structures, and this is only one model.", "method": "XPS binding energies by ΔSCF in VASP 6.6.1, with plane waves to 420 eV and PAW potentials, in the screened hybrid HSE06, the meta-GGA r²SCAN and the GGA PBEsol, each self-consistent. A binding energy is the total energy with one core electron taken from one atom, less the ground state's, with the atoms held. The valence electrons relax about the hole. The hole is spherical and has no spin, and the other core electrons are frozen, so there are no multiplets, spin–orbit splittings, satellites or widths. The structures were relaxed beforehand in our DFT code's HSE06. The runs have the one k-point (¼, ¼, ¼). The electron leaves the cell, and the hole's periodic images are removed by this study's own solution of Komsa and Pasquarello's model, with the layers' calculated optical permittivities. That leaves a lone hole at its nearest interface, with the thick layer on each side going on for ever, and with any layer of under 8.5 Å between them as it is. No layer has free carriers. The PAW files are H, Hf_sv_GW, O and Si_GW. VASP's warning from BRMIX comes once, as a charged cell's run starts from neutral atoms' densities, and is harmless there. Where mixing didn't settle, a run went on by direct minimisation, and any error from FEXCP is that first try's.", "known_errors": "Against measurements, this study's HSE06 values (r²SCAN's at metals) were off on average by 0.32 eV (28.4%) in 55 shifts of atoms at interfaces or defects (with the right sign in 50 of the 51 of 0.3 eV or more), 0.33 eV (12.1%) in 16 shifts between layers (with the right sign in 16 of the 16 of 0.3 eV or more) and 0.42 eV (42% of a typical shift of 1 eV) in 38 lines counted from another element's or from a metal's Fermi level. Our marks are 25% with nine right signs in ten for each of the first two groups, and 0.5 eV for the third. By those, the first misses. Without GeO₂'s values, whose miss led us to change Ge's PAW file, the first group was 0.29 eV (26.6%) off, and the first misses. 49 more measured values have no calculated one. A measured peak's assignment to a bonding is itself often inferred, and some were measured on another shell, as Ga's and Ge's 3d. Of the shifts in the first two groups, O's 12 were 0.50 eV (32.1%) off. As a test of the frozen core, HSE06's shifts between gas molecules were set against all-electron ΔSCF in PySCF: O 1s was, on average over 15 shifts, 0.02 eV (1%) off. In r²SCAN, a cell of twice the area moved six shifts in three clean stacks by up to 0.04 eV (4% of a shift of 1 eV), and a 4 × 4 mesh of k-points by up to 0.01. A shift between two layers includes this model's interface dipole. Its error can only be judged from the band offsets, which have the functional's own error too. In our DFT code's HSE06 its barrier for holes from Si into amorphous HfO₂, as a mean over its interfaces, is 0.20 eV (8%) under the median of 6 laboratories' measurements, which span 0.6 eV.", "conventions": "A shift is positive where the binding energy is higher, and counts from a layer's mean line in the clean stack: O 1s from that of the amorphous HfO₂. A mean line is that of the layer's regular inner atoms, with their mean initial state and the mean screening of up to three of them. A shift's initial-state part is that of the core's Kohn–Sham level in the ground state, and its final-state part is the rest, which comes from how the hole is screened. Each binding energy is calculated as a difference from the same line in a gas, and put on an absolute scale by the measured O 1s at 539.9 eV in H₂O (as given in Huang, J. Chem. Theory Comput., 20, 7990, 2024). A shift uses no measured value. The valence edge of Si is its bulk's, at the layer's middle in the clean stack, in each functional's own bands, and a crystal's includes spin–orbit coupling. Its distance from this cell's last filled level is our DFT code's, with r²SCAN's for PBEsol. A measurement from the Fermi level is higher by that level's height over the edge. An IAO charge is an atom's charge in our DFT code's intrinsic atomic orbitals, in HSE06, without the hole. Atoms keep their numbers in the clean stack. A depth counts from the plane that divides two layers, which an interface's own atoms can lie on either side of. Interface 1 is the upper (001) face of Si under HfO₂. Interface 2 is the lower (001) face of Si under HfO₂.", "mean_lines": [{"line": "O 1s", "layer": "amorphous HfO₂", "inner_atoms": 57, "of_which_a_hole_counts_in_the_mean": 3, "shift_eV": "the zero", "O 1s binding energy from the valence edge of Si, eV": {"HSE06": 529.99, "r²SCAN": 530.26, "PBEsol": 530.58}, "standard_deviation_of_their_initial_state_shifts_in_PBEsol_eV": 0.27, "slope_of_the_layer's_initial_state_shifts_along_z_in_PBEsol_eV_per_nm": 0.28, "part of the line that is screening by the other layers, in the continuum model, eV": -0.06}], "atoms_with_a_hole": [{"atom": "O106", "place": "at interface 1", "bonds_angstrom": {"Si97": 1.72, "Si104": 1.738, "Hf236": 2.24}, "bond_angles_degrees": [97, 130, 132], "iao_charge": -0.84, "O 1s shift, eV": {"HSE06": 1.79, "r²SCAN": 1.81, "PBEsol": 1.64}, "parts_of_PBEsol's_shift_eV": {"initial_state": 1.63, "final_state": 0.01}}, {"atom": "O107", "place": "0.1 Å into the amorphous HfO₂ from interface 1", "bonds_angstrom": {"Si101": 1.66, "Si102": 1.666}, "bond_angles_degrees": [141], "iao_charge": -0.89, "O 1s shift, eV": {"HSE06": 0.99, "r²SCAN": 1.05, "PBEsol": 0.89}, "parts_of_PBEsol's_shift_eV": {"initial_state": 0.81, "final_state": 0.08}}, {"atom": "O105", "place": "0.3 Å into the amorphous HfO₂ from interface 1", "bonds_angstrom": {"Si98": 1.676, "Si103": 1.687, "Hf138": 2.811}, "bond_angles_degrees": [100, 119, 141], "iao_charge": -0.89, "O 1s shift, eV": {"HSE06": 1.31, "r²SCAN": 1.36, "PBEsol": 1.2}, "parts_of_PBEsol's_shift_eV": {"initial_state": 1.15, "final_state": 0.05}}, {"atom": "O110", "place": "1.0 Å into the amorphous HfO₂ from interface 1", "bonds_angstrom": {"Si99": 1.613, "Hf146": 1.982}, "bond_angles_degrees": [171], "iao_charge": -0.84, "O 1s shift, eV": {"HSE06": -0.02, "r²SCAN": 0.02, "PBEsol": -0.05}, "parts_of_PBEsol's_shift_eV": {"initial_state": -0.07, "final_state": 0.02}}, {"atom": "O173", "place": "2.2 Å into the amorphous HfO₂ from interface 1", "bonds_angstrom": {"Hf236": 1.963, "Hf154": 2.034, "Hf142": 2.192}, "bond_angles_degrees": [98, 99, 163], "iao_charge": -0.72, "O 1s shift, eV": {"HSE06": -0.28, "r²SCAN": -0.26, "PBEsol": -0.26}, "parts_of_PBEsol's_shift_eV": {"initial_state": -0.23, "final_state": -0.03}}, {"atom": "O189", "place": "3.8 Å into the amorphous HfO₂ from interface 1", "bonds_angstrom": {"Hf141": 2.029, "Hf171": 2.248, "Hf148": 2.302, "Hf138": 2.354}, "iao_charge": -0.8, "O 1s shift, eV": {"HSE06": 0.07, "r²SCAN": 0.06, "PBEsol": 0.05}, "parts_of_PBEsol's_shift_eV": {"initial_state": 0.15, "final_state": -0.1}}, {"atom": "O193", "place": "5.1 Å into the amorphous HfO₂ from interface 1", "bonds_angstrom": {"Hf182": 1.921, "Hf135": 1.974}, "bond_angles_degrees": [154], "iao_charge": -0.71, "O 1s shift, eV": {"HSE06": -1.05, "r²SCAN": -0.98, "PBEsol": -0.94}, "parts_of_PBEsol's_shift_eV": {"initial_state": -0.84, "final_state": -0.1}}, {"atom": "O228", "place": "7.2 Å into the amorphous HfO₂ from interface 2", "bonds_angstrom": {"Hf129": 2.027, "Hf136": 2.079, "Hf156": 2.157}, "bond_angles_degrees": [102, 102, 156], "iao_charge": -0.75, "O 1s shift, eV": {"HSE06": -0.25, "r²SCAN": -0.22, "PBEsol": -0.2}, "parts_of_PBEsol's_shift_eV": {"initial_state": -0.18, "final_state": -0.02}}, {"atom": "O127", "place": "6.5 Å into the amorphous HfO₂ from interface 2", "bonds_angstrom": {"Hf235": 2.08, "Hf156": 2.117, "Hf217": 2.127}, "bond_angles_degrees": [103, 109, 136], "iao_charge": -0.8, "O 1s shift, eV": {"HSE06": 0.11, "r²SCAN": 0.13, "PBEsol": 0.09}, "parts_of_PBEsol's_shift_eV": {"initial_state": 0.1, "final_state": -0.01}}, {"atom": "O221", "place": "6.1 Å into the amorphous HfO₂ from interface 2", "bonds_angstrom": {"Hf215": 1.992, "Hf206": 2.001, "Hf220": 2.232}, "bond_angles_degrees": [107, 119, 134], "iao_charge": -0.74, "O 1s shift, eV": {"HSE06": 0.23, "r²SCAN": 0.23, "PBEsol": 0.21}, "parts_of_PBEsol's_shift_eV": {"initial_state": 0.19, "final_state": 0.02}}, {"atom": "O181", "place": "2.5 Å into the amorphous HfO₂ from interface 2", "bonds_angstrom": {"Hf153": 1.979, "Hf211": 1.992}, "bond_angles_degrees": [128], "iao_charge": -0.78, "O 1s shift, eV": {"HSE06": -0.43, "r²SCAN": -0.4, "PBEsol": -0.42}, "parts_of_PBEsol's_shift_eV": {"initial_state": -0.21, "final_state": -0.21}}, {"atom": "O123", "place": "1.0 Å into the amorphous HfO₂ from interface 2", "bonds_angstrom": {"Si5": 1.66, "Hf169": 2.172, "Hf211": 2.484}, "bond_angles_degrees": [91, 127, 131], "iao_charge": -0.88, "O 1s shift, eV": {"HSE06": 0.78, "r²SCAN": 0.79, "PBEsol": 0.67}, "parts_of_PBEsol's_shift_eV": {"initial_state": 0.77, "final_state": -0.1}}], "agreement_of_the_functionals_on_those_shifts": {"margin": 0.1, "all methods": {"on_each_atom's_sign": {"agree": 9, "disagree": 0, "too_close_to_tell": 3}, "on_each_pair's_order": {"agree": 62, "disagree": 0, "too_close_to_tell": 4}}, "r²SCAN against HSE06": {"on_each_atom's_sign": {"agree": 10, "disagree": 0, "too_close_to_tell": 2}, "on_each_pair's_order": {"agree": 62, "disagree": 0, "too_close_to_tell": 4}, "mean_difference": 0.0283, "mean_absolute_difference_as_percent_of_the_mean_size": 4.9, "mean_absolute_difference_in_changes_between_atoms_as_percent_of_their_mean_size": 3.0}, "PBEsol against HSE06": {"on_each_atom's_sign": {"agree": 9, "disagree": 0, "too_close_to_tell": 3}, "on_each_pair's_order": {"agree": 63, "disagree": 0, "too_close_to_tell": 3}, "mean_difference": -0.0308, "mean_absolute_difference_as_percent_of_the_mean_size": 10.3, "mean_absolute_difference_in_changes_between_atoms_as_percent_of_their_mean_size": 9.4}}, "PBEsol's initial-state shifts of all the O atoms, with no hole": [{"layer": "amorphous HfO₂", "bonded_to": "two Hf", "atoms": 2, "mean_eV": -0.53, "range_eV": [-0.84, -0.21]}, {"layer": "amorphous HfO₂", "bonded_to": "three Hf", "atoms": 51, "mean_eV": -0.06, "range_eV": [-0.55, 0.51]}, {"layer": "amorphous HfO₂", "bonded_to": "four Hf", "atoms": 19, "mean_eV": 0.15, "range_eV": [-0.35, 0.4]}, {"layer": "amorphous HfO₂", "bonded_to": "two Hf and one Si", "atoms": 5, "mean_eV": 0.64, "range_eV": [0.3, 0.83]}, {"layer": "amorphous HfO₂", "bonded_to": "one Hf and one Si", "atoms": 7, "mean_eV": -0.13, "range_eV": [-0.21, -0.05]}, {"layer": "amorphous HfO₂", "bonded_to": "two Si and one Hf", "atoms": 3, "mean_eV": 1.28, "range_eV": [1.05, 1.63]}, {"layer": "amorphous HfO₂", "bonded_to": "two Si", "atoms": 3, "mean_eV": 0.55, "range_eV": [0.41, 0.81]}], "median minutes for one hole on 32 CPUs, with each functional starting from the last one's orbitals": {"PBEsol": 6.7, "r²SCAN": 7.0, "HSE06": 34.9}, "run_times": ["single points of the ground state in VASP, in PBEsol, then r²SCAN, then HSE06 (237 atoms): 3,259 s on 32 vCPUs (AMD EPYC).", "single points with a core hole in VASP, in PBEsol, then r²SCAN, then HSE06, 12 runs (237 atoms): 1,762 to 3,822 s each on 32 vCPUs (AMD EPYC, Intel Xeon)."]}